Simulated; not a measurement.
{"title": "Selective deposition: H₂ [hydrogen] on what MoCp₂H₂ [bis(cyclopentadienyl)dihydridomolybdenum] leaves on amorphous Al₂O₃ with 7.2 OH per nm²", "notation": "A star marks what is bound to the surface. Cp is cyclopentadienyl. Where an atom is called the face's, it may be the fragment's.", "series": [{"series": "Selective deposition: H₂ [hydrogen] on what MoCp₂H₂ [bis(cyclopentadienyl)dihydridomolybdenum] leaves on each surface", "what_changes": "the surface"}, {"series": "Selective deposition: H₂ [hydrogen] on what each precursor leaves on amorphous Al₂O₃ with 7.2 OH per nm²", "what_changes": "the precursor"}, {"series": "Selective deposition: each co-reactant on what MoCp₂H₂ [bis(cyclopentadienyl)dihydridomolybdenum] leaves on amorphous Al₂O₃ with 7.2 OH per nm²", "what_changes": "the co-reactant"}], "method": {"slab": "The slab was cut from a glass that the learned potential PET-MAD-S 1.6 quenched from the melt, and that r²SCAN+rVV10 relaxed to zero stress. Its lower part is held, and carries three split water molecules. That potential placed the water, and annealed the slab, and r²SCAN+rVV10 then chose among several forms. It carries the product of the fastest first reaction that was found, O–H* + MoCp₂H₂ → O–MoH₂(C₅H₅)* + CpH. For this record DFT relaxed all but the 52 held atoms of the slab's 123 (Al₃₆MoC₅H₂₀O₆₁), in a periodic cell of 10.36 by 10.70 Å at 90° (1.11 nm²) that is 30 Å high.", "dft": "Plane-wave PAW DFT, with a cutoff of 540 eV (around which the plane waves fade out), the Γ point alone, Gaussian smearing of 0.01 eV and a dipole correction. Each gas is one molecule in a box, at the same cutoff. Structures were converged on r²SCAN+rVV10's own forces, to 0.03 eV/Å unless a doubt says otherwise, by our optimiser, in which a learned potential only chooses the next point. Each energy is then a single point with a search for lower electronic states, magnetic ones included. The values in HSE06-D3(BJ), optB88-vdW, rev-vdW-DF2 and ωB97M-V are such single points on r²SCAN+rVV10's structures, and not those methods' own minima or saddles.", "search_for_poses": "The bound state is the lowest unreacted one that the searches for reactions met, so only places near the reacting sites were tried.", "search_for_reactions": "The sorts of reaction were chosen by rule, from the molecule's groups and the face's sites. Each was searched with the potential PET-MAD (PET-MAD-S 1.6, learned from r²SCAN without spin), with D3(BJ) added, from many docked starts at a few sites of each kind, by climbing from half-made bonds and by driving them. A second search with a learned potential proposed further paths. DFT followed the likeliest paths of the likeliest sorts, going by their tops and by how firmly their products are held. A product is its own path's, and a lower one may lie at another site. A saddle has a negative curvature in DFT, and was followed down on both sides. No barrier was searched for between the gas, the bound state and a path's own start. A lower path, or another reaction altogether, may exist.", "warnings": "The optimiser's points go through the program's interface for dynamics, which can warn of a trajectory's energy whenever the search jumps to an unrelated structure. A real change of electronic state at a given structure shows against its single point, and is then listed as a doubt.", "states": "All of these are r²SCAN+rVV10's, unless a key names another method. An atom's number is its place in the cell, and a bonded neighbour is any atom within about 1.3 times the sum of the covalent radii, which at a saddle can be a mere contact. Energies count from the surface before the step, with any arriving gas far away. An imaginary wavenumber is from DFT's curvature along a direction that the optimiser's model gave, so its size is a lower limit. Atoms' moments are Hirshfeld's. A slab's gap and edges are those of the whole thin slab at its k-points, surface states and underside included, so they aren't the material's own. Where a molecule has no bound empty level, its LUMO is a state of its box. The dipole is the whole cell's, and is positive where its positive end is on top. Lists of vibrations hold the other atoms still, and so can give a smaller imaginary one. Positions are those of the molecule and the atoms that hold it, with the vacuum along +z."}, "known_errors": ["This method's transition states missed our check against measurements: r²SCAN+rVV10 put 18 of 19, mostly of small molecules on silicon and metals, lower against the gas than experiments do, and was off by 0.38 eV on average (76% of their mean size, or 3.7 decades in a rate at 250 °C), and rev-vdW-DF2 by 0.30 eV (59%). A second check judged r²SCAN+rVV10's mean errors by pass marks that we fixed beforehand. Its measurements are mostly of small molecules, and its desorptions mostly of weakly bound ones, near 200 K. The 55 free-energy barriers to desorption from metals were 22% off, mostly too high, which passes, but is no better than guessing one value for all (rev-vdW-DF2 was 30% off, mostly too low, and misses). Without Au and Ag r²SCAN+rVV10's error is 32%, which would miss. The 31 on bare oxides and graphite were 18% off, which passes (rev-vdW-DF2 was 29% off, and misses). The 20 prefactors of desorption were 1.5 decades off, mostly too high, which only just passes, but is no better than guessing one value for all. The 16 free-energy barriers to a first reaction on metals were 26% off, mostly too low, which misses (rev-vdW-DF2 was 26% off, mostly too low, and misses). The 14 free-energy barriers to a layer's decomposition on metals were 51% off, mostly too high, which misses, and is no better than guessing one value for all (rev-vdW-DF2 was 50% off, and misses). The worst was four times too high, in a perfect layer that left its fragments no free site, and 3 more layers gave no value. The 10 chances that a precursor reacts at a collision were 4.2 decades off, too high in 8, which misses, and is no better than guessing one value for all (rev-vdW-DF2 was 4.0 decades off, too high in 8, and misses). About half of those references are our estimates from the dose that saturates a face, whereas the calculation is for its best site. The 12 chances that H₂ or CH₄ reacts at a collision with a metal were 1.6 decades off, too high in 12, which passes (rev-vdW-DF2 was 1.0 decades off, too high in 10, and passes). The 43 full layers' densities were 27% off, which misses. On metals the outcome was right for 42 of 43 molecules that react on heating, and 18 of 27 that leave whole, which misses. Another 5 of its slowest cases hadn't ended. No rate was checked for a precursor of Mo, Ru or Hf, on a native oxide, or for any precursor on a layer.", "In r²SCAN+rVV10, 39 bound states moved by 0.02 eV on average (1% of the binding), and by 0.2 eV at most. The tops of 34 fastest reactions moved by 0.11 eV (11% of the barrier): four were lower by 0.1 to 0.5 eV, and three were higher, the worst by 0.8 and 1.2 eV. Once a slower reaction's top fell by 0.5 eV, which made it the fastest. Both searches share their potentials and their rules for sites, so they can miss the same path.", "Outside the rates, energies are electronic ones, extrapolated to no smearing, with no zero-point, thermal or entropy terms and no spin–orbit coupling. They hold for this slab and coverage, and the slab's size wasn't varied for this case.", "The face is one ideal slab, without steps, defects or impurities other than any that its description names, and it carries one such molecule in each cell.", "These are calculated steps on ideal slabs, and no forecast of whether or where a film grows, even where the methods agree. A rule that we built on such steps called 22 of 50 published cases of selective deposition rightly (44%), where always saying “no selectivity” gets 25.", "The Al₂O₃ slab isn't in its lowest form. The values here count from the slab as it was prepared, unless they say otherwise."], "doubts": ["This is one patch of 1.1 nm² of one glass, whose sites differ from each other and from other patches'."], "binding": {"value": {"quantity": "adsorption energy, which is negative where it binds. With its sign turned it's the barrier to desorption, if none lies in the way of adsorption", "eV": {"r²SCAN+rVV10": -0.11, "HSE06-D3(BJ)": -0.13, "optB88-vdW": -0.13, "rev-vdW-DF2": -0.1, "ωB97M-V": -0.13}, "agreement": "The slab's 5 methods with dispersion agree on the sign, and span 0.03 eV, or 27% of r²SCAN+rVV10's value."}, "held_by": "no bond or hydrogen bond, going by distances", "shortest_distances_Å": {"its H to the face's H": 2.42}, "states": {"the surface alone": {"bonded_neighbours_Å": {"Al80": "O69 1.72, O61 1.74, O46 1.78, O76 1.82", "H107": "O106 0.96"}, "bader_charges_e": {"Al80": 2.57, "H107": 0.57}, "gap_eV": {"r²SCAN+rVV10": 2.44, "HSE06-D3(BJ)": 3.33}, "band_edges_from_the_vacuum_eV": {"r²SCAN+rVV10": {"highest_filled": -4.41, "lowest_empty": -1.97}, "HSE06-D3(BJ)": {"highest_filled": -5.03, "lowest_empty": -1.69}}, "dipole_e_Å": -0.12}, "the free molecule": {"bonded_neighbours_Å": {"H124": "H125 0.74"}, "bader_charges_e": {"H124": 0.0}, "homo_lumo_gap_eV": {"r²SCAN+rVV10": 10.91, "HSE06-D3(BJ)": 11.49}}, "the bound molecule": {"bonded_neighbours_Å": {"Al80": "O69 1.72, O61 1.74, O46 1.78, O76 1.82", "H107": "O106 0.96", "H124": "H125 0.75"}, "bader_charges_e": {"Al80": 2.57, "H107": 0.57, "H124": 0.02, "sum over the atoms from the gas": 0.0}, "gap_eV": {"r²SCAN+rVV10": 2.42, "HSE06-D3(BJ)": 3.31}, "dipole_e_Å": -0.15}}, "vibrations": {"method": "r²SCAN+rVV10, harmonic, with imaginary wavenumbers written as negative", "moving_atoms": "H2", "zero_point_energy_less_the_reactants_eV": 0.06, "wavenumbers_per_cm": [4356, 339, 252, 187, 111, 78]}, "positions_Å": "O46 2.48 5.65 12.57; O61 0.54 5.52 14.53; O69 2.62 3.75 14.81; O76 3.49 6.59 14.87; Al80 2.26 5.36 14.32; O106 -0.30 2.56 17.32; H107 0.25 3.32 17.50; H124 0.75 5.68 17.32; H125 1.37 5.61 17.73"}, "reactions": [{"sort": "scission of its H–H bond across the fragment's bond to the face", "equation": "MoH₂(C₅H₅)* + H₂ → MoH₃(C₅H₅)* + H*, with that H on an atom that held the fragment", "reacting_bonds": {"where_the_path's_search_began": "with its hydrogen going to an O atom bonded to one Al and one Mo", "bonds_to_form": ["H125–O109", "Mo111–H124"], "bonds_to_break": ["H124–H125"], "bonds_free_to_break_or_stay": ["Mo111–O109"]}, "outcome": "Two saddles were found on the path.", "values": [{"quantity": "barrier, from the bound molecule to the highest saddle", "eV": {"r²SCAN+rVV10": 1.08, "HSE06-D3(BJ)": 1.07, "optB88-vdW": 1.24, "rev-vdW-DF2": 1.15, "ωB97M-V": 1.21}, "agreement": "The slab's 5 methods with dispersion span 0.17 eV, or 16% of r²SCAN+rVV10's value."}, {"quantity": "energy of the highest saddle, from the reactants apart", "eV": {"r²SCAN+rVV10": 0.98, "HSE06-D3(BJ)": 0.94, "optB88-vdW": 1.1, "rev-vdW-DF2": 1.05, "ωB97M-V": 1.08}, "agreement": "The slab's 5 methods with dispersion agree on the sign, and span 0.16 eV, or 16% of r²SCAN+rVV10's value."}, {"quantity": "reaction energy with all the products on the surface, from the reactants apart", "eV": {"r²SCAN+rVV10": 0.43, "HSE06-D3(BJ)": 0.37, "optB88-vdW": 0.59, "rev-vdW-DF2": 0.56, "ωB97M-V": 0.4}, "agreement": "The slab's 5 methods with dispersion agree on the sign, and span 0.22 eV, or 51% of r²SCAN+rVV10's value."}], "states": [{"state": "the path's start", "is": "a minimum", "energy_eV": -0.11, "lengths_Å": {"H125–O109": 3.42, "Mo111–H124": 4.22, "H124–H125": 0.75, "Mo111–O109": 1.8}, "bonded_neighbours_Å": {"O109": "Mo111 1.80, Al73 1.84", "Mo111": "H123 1.70, H122 1.70, O109 1.80, C116 2.18, C112 2.25, C115 2.26, C113 2.40, C114 2.41", "H124": "H125 0.75", "H125": "H124 0.75"}, "bader_charges_e": {"O109": -1.24, "Mo111": 1.55, "H124": 0.02, "H125": -0.02, "sum over the atoms from the gas": 0.0}, "gap_eV": {"r²SCAN+rVV10": 2.42, "HSE06-D3(BJ)": 3.31}, "dipole_e_Å": -0.15}, {"state": "saddle 1", "is": "a saddle", "energy_eV": -0.05, "lengths_Å": {"H125–O109": 2.69, "Mo111–H124": 2.5, "H124–H125": 0.75, "Mo111–O109": 1.8}, "angles_deg": {"H124–H125–O109": 84, "Mo111–O109–H125": 66, "H125–H124–Mo111": 86, "O109–Mo111–H124": 76}, "imaginary_wavenumber_per_cm": 111, "bonded_neighbours_Å": {"O109": "Mo111 1.80, Al73 1.83", "Mo111": "H122 1.70, H123 1.70, O109 1.80, C116 2.21, C112 2.25, C115 2.29, C113 2.39, C114 2.41", "H124": "H125 0.75", "H125": "H124 0.75"}, "bader_charges_e": {"O109": -1.25, "Mo111": 1.56, "H124": 0.0, "H125": -0.01, "sum over the atoms from the gas": -0.02}, "gap_eV": {"r²SCAN+rVV10": 2.53, "HSE06-D3(BJ)": 3.42}, "dipole_e_Å": -0.08}, {"state": "intermediate 1", "is": "a minimum", "energy_eV": -0.08, "lengths_Å": {"H125–O109": 2.42, "Mo111–H124": 2.01, "H124–H125": 0.8, "Mo111–O109": 1.82}, "other_bonds_since_the_reactants": "Mo111–H125 formed"}, {"state": "saddle 2", "is": "a saddle", "energy_eV": 0.98, "lengths_Å": {"H125–O109": 1.25, "Mo111–H124": 1.9, "H124–H125": 1.03, "Mo111–O109": 1.97}, "angles_deg": {"H124–H125–O109": 148, "Mo111–O109–H125": 69, "H125–H124–Mo111": 75, "O109–Mo111–H124": 69}, "imaginary_wavenumber_per_cm": 1340, "bonded_neighbours_Å": {"O109": "H125 1.25, Al73 1.82, Mo111 1.97", "Mo111": "H123 1.69, H122 1.75, H124 1.90, H125 1.91, O109 1.97, C116 2.19, C112 2.20, C115 2.28, C113 2.32, C114 2.37", "H124": "Mo111 1.90", "H125": "O109 1.25, Mo111 1.91"}, "bader_charges_e": {"O109": -1.3, "Mo111": 1.54, "H124": -0.39, "H125": 0.41, "sum over the atoms from the gas": 0.02}, "gap_eV": {"r²SCAN+rVV10": 2.26, "HSE06-D3(BJ)": 3.39}, "dipole_e_Å": -0.05}, {"state": "the path's end", "is": "a minimum", "energy_eV": 0.43, "lengths_Å": {"H125–O109": 0.96, "Mo111–H124": 1.73, "H124–H125": 2.01, "Mo111–O109": 2.07}, "bonded_neighbours_Å": {"O109": "H125 0.96, Al73 1.89, Mo111 2.07", "Mo111": "H123 1.70, H124 1.73, H122 1.79, O109 2.07, C112 2.18, C116 2.19, C113 2.28, C115 2.31, C114 2.36", "H124": "Mo111 1.73", "H125": "O109 0.96"}, "bader_charges_e": {"O109": -1.32, "Mo111": 1.47, "H124": -0.39, "H125": 0.6, "sum over the atoms from the gas": 0.21}, "gap_eV": {"r²SCAN+rVV10": 1.89, "HSE06-D3(BJ)": 3.0}, "dipole_e_Å": -0.15}], "vibrations_at_its_top": {"method": "r²SCAN+rVV10, harmonic, with imaginary wavenumbers written as negative", "moving_atoms": "H2O", "zero_point_energy_less_the_reactants_eV": 0.1, "wavenumbers_per_cm": [1921, 1725, 1065, 1040, 689, 457, 383, 303, -1312]}, "positions_Å": {"saddle 2": "Al73 2.83 8.34 14.91; O109 3.01 8.46 16.72; Mo111 2.34 9.72 18.07; H124 1.79 7.94 18.46; H125 2.34 7.88 17.59", "the path's end": "Al73 2.82 8.33 14.89; O109 3.05 8.34 16.77; Mo111 2.23 9.67 18.14; H124 1.56 8.13 18.56; H125 2.80 7.48 17.11"}}, {"sort": "transfer of its hydrogen to the fragment's C₅H₅", "equation": "MoH₂(C₅H₅)* + H₂ → MoH₃* + CpH", "reacting_bonds": {"where_the_path's_search_began": "at the grafted Mo, with the molecule's hydrogen going straight to the C₅H₅", "bonds_to_form": ["H125–C113", "Mo111–H124"], "bonds_to_break": ["H124–H125"], "bonds_free_to_break_or_stay": ["Mo111–C112", "Mo111–C113", "Mo111–C114", "Mo111–C115", "Mo111–C116"]}, "outcome": "One saddle was found on the path. The product has a lower form, which a learned potential found and DFT relaxed, and the way to it wasn't calculated.", "doubts": ["Some of these results are doubtful; see the notes after them."], "values": [{"quantity": "barrier, from the bound molecule to the highest saddle", "eV": {"r²SCAN+rVV10": 1.32, "HSE06-D3(BJ)": 1.48, "optB88-vdW": 1.37, "rev-vdW-DF2": 1.32, "ωB97M-V": 1.73}, "agreement": "The slab's 5 methods with dispersion span 0.41 eV, or 31% of r²SCAN+rVV10's value."}, {"quantity": "energy of the highest saddle, from the reactants apart", "eV": {"r²SCAN+rVV10": 1.21, "HSE06-D3(BJ)": 1.36, "optB88-vdW": 1.24, "rev-vdW-DF2": 1.22, "ωB97M-V": 1.61}, "agreement": "The slab's 5 methods with dispersion agree on the sign, and span 0.40 eV, or 33% of r²SCAN+rVV10's value."}, {"quantity": "reaction energy with all the products on the surface, from the reactants apart", "eV": {"r²SCAN+rVV10": 0.51, "HSE06-D3(BJ)": 0.53, "optB88-vdW": 0.53, "rev-vdW-DF2": 0.51, "ωB97M-V": 0.72}, "agreement": "The slab's 5 methods with dispersion agree on the sign, and span 0.21 eV, or 41% of r²SCAN+rVV10's value."}, {"quantity": "reaction energy with the by-product in the gas, from the reactants apart", "eV": {"r²SCAN+rVV10": 3.05, "HSE06-D3(BJ)": 2.98, "optB88-vdW": 3.17, "rev-vdW-DF2": 3.24, "ωB97M-V": 3.11}, "agreement": "The slab's 5 methods with dispersion agree on the sign, and span 0.26 eV, or 9% of r²SCAN+rVV10's value."}, {"quantity": "the same, with the product in its settled form", "eV": {"r²SCAN+rVV10": 2.67, "HSE06-D3(BJ)": 2.58, "optB88-vdW": 2.89, "rev-vdW-DF2": 2.98, "ωB97M-V": 2.67}, "agreement": "The slab's 5 methods with dispersion agree on the sign, and span 0.40 eV, or 15% of r²SCAN+rVV10's value."}, {"quantity": "desorption energy of the by-product, which includes the surface's relaxation afterwards, with no barrier searched for", "eV": {"r²SCAN+rVV10": 2.54, "HSE06-D3(BJ)": 2.45, "optB88-vdW": 2.64, "rev-vdW-DF2": 2.73, "ωB97M-V": 2.39}, "agreement": "The slab's 5 methods with dispersion agree on the sign, and span 0.34 eV, or 13% of r²SCAN+rVV10's value."}], "states": [{"state": "the saddle", "is": "a saddle", "energy_eV": 1.21, "lengths_Å": {"H125–C113": 1.12, "Mo111–H124": 1.81, "H124–H125": 2.15, "Mo111–C112": 2.15, "Mo111–C113": 2.41, "Mo111–C114": 2.39, "Mo111–C115": 2.41, "Mo111–C116": 2.23}, "angles_deg": {"H124–H125–C113": 111, "Mo111–C113–H125": 74, "H125–H124–Mo111": 72, "C112–Mo111–H124": 80, "C113–Mo111–H124": 80, "C114–Mo111–H124": 114, "C115–Mo111–H124": 137, "C116–Mo111–H124": 116}, "imaginary_wavenumber_per_cm": 236, "bonded_neighbours_Å": {"Mo111": "H122 1.69, H124 1.81, H123 1.82, O109 1.79, C112 2.15, C116 2.23, C114 2.39, C113 2.41, C115 2.41", "C112": "H117 1.08, C116 1.44, C113 1.52, Mo111 2.15", "C113": "H118 1.10, H125 1.12, C114 1.51, C112 1.52, Mo111 2.41", "C114": "H119 1.08, C115 1.39, C113 1.51, Mo111 2.39", "C115": "H120 1.08, C114 1.39, C116 1.42, Mo111 2.41", "C116": "H121 1.08, C115 1.42, C112 1.44, Mo111 2.23", "H124": "Mo111 1.81", "H125": "C113 1.12"}, "bader_charges_e": {"Mo111": 1.79, "C112": -0.22, "C113": -0.05, "C114": -0.14, "C115": -0.06, "C116": -0.16, "H124": -0.46, "H125": 0.06}, "gap_eV": {"r²SCAN+rVV10": 2.19, "HSE06-D3(BJ)": 3.07}, "dipole_e_Å": 0.14}, {"state": "the path's end", "is": "a minimum", "energy_eV": 0.51, "lengths_Å": {"H125–C113": 1.09, "Mo111–H124": 1.68, "H124–H125": 2.25, "Mo111–C112": 2.19, "Mo111–C113": 2.92, "Mo111–C114": 2.56, "Mo111–C115": 2.42, "Mo111–C116": 2.19}, "bonded_neighbours_Å": {"Mo111": "H122 1.68, H124 1.68, H123 1.71, O109 1.80, C116 2.19, C112 2.19, C115 2.42, C114 2.56", "C112": "H117 1.09, C116 1.45, C113 1.51, Mo111 2.19", "C113": "H125 1.09, H118 1.11, C112 1.51, C114 1.52", "C114": "H119 1.08, C115 1.39, C113 1.52, Mo111 2.56", "C115": "H120 1.08, C114 1.39, C116 1.43, Mo111 2.42", "C116": "H121 1.08, C115 1.43, C112 1.45, Mo111 2.19", "H124": "Mo111 1.68", "H125": "C113 1.09"}, "bader_charges_e": {"Mo111": 1.66, "C112": -0.21, "C113": 0.1, "C114": -0.12, "C115": -0.09, "C116": -0.22, "H124": -0.28, "H125": -0.01}, "gap_eV": {"r²SCAN+rVV10": 2.6, "HSE06-D3(BJ)": 3.45}, "dipole_e_Å": -0.28}, {"state": "the surface after the step", "is": "a minimum", "lengths_Å": {"Mo111–H124": 1.71}, "bonded_neighbours_Å": {"Mo111": "H122 1.68, H124 1.71, H123 1.72, O109 1.80", "H124": "Mo111 1.71"}, "bader_charges_e": {"Mo111": 1.46, "H124": -0.37}, "moments_muB": {"cell": 2.0, "Mo111": 1.86}, "gap_eV": {"r²SCAN+rVV10": 2.18, "HSE06-D3(BJ)": 3.25}, "band_edges_from_the_vacuum_eV": {"r²SCAN+rVV10": {"highest_filled": -5.05, "lowest_empty": -2.88}, "HSE06-D3(BJ)": {"highest_filled": -5.63, "lowest_empty": -2.38}}, "dipole_e_Å": -0.38}, {"state": "the settled product", "bonded_neighbours_Å": {"Mo111": "H122 1.71, H123 1.72, H124 1.72, O109 1.83, O76 2.50", "H124": "Mo111 1.72"}, "bader_charges_e": {"Mo111": 1.64, "H124": -0.42}, "moments_muB": {"cell": 2.0, "Mo111": 1.78}, "gap_eV": {"r²SCAN+rVV10": 2.39, "HSE06-D3(BJ)": 3.37}, "dipole_e_Å": -0.68}], "notes_on_the_results": {"doubts": ["Another proposed path, which might be lower, came to nothing in DFT. The path has a hump, at which no saddle was found.", "The total spin changes between the path's end and the products apart. The crossing between the spin states wasn't calculated, and may lie higher or slow the step."]}}], "rates": {"about": "Rates are by transition-state theory, from each named method's energies on r²SCAN+rVV10's structures, with a value for each temperature. The spread is the range of the methods' logarithms. rev-vdW-DF2 and optB88-vdW are close kin, so their agreement shows little. Gases are ideal, with their translation, rigid rotation, symmetry number and spin. Calculated vibrations are r²SCAN+rVV10's harmonic ones, of the whole molecule and of the surface's light atoms that it engages. A small imaginary one counts as real, and any under 50 cm⁻¹ is raised to that. Every site is taken to cover 0.2 nm², to match the calculated one, to ignore its neighbours and to trap each molecule that strikes it while it's empty. Desorption follows from that by detailed balance. “At once” marks a constant over kT/h, about 10¹³ s⁻¹, where this theory fails and no spread is given. A reaction's rate is how fast an unreacted site is converted for good, if that were its only reaction. A product can fall back until its by-product leaves, or until a further step uses it up, which is assumed to take a second. Only the time that a site spends unreacted is counted, so a rate can exceed that step's. The rate includes the wait for a molecule, so it can't exceed the collisions, and methods that all reach that limit may still differ on the barrier. Tunnelling, other conformers and a weakly bound molecule's free gliding are left out, so the spread isn't the whole error. These are single steps on an ideal face, and not rates of growth.", "celsius": [150, 250, 350, 450], "gas_pressure_Pa": 10, "log10_collisions_with_a_site_per_second": [5.3, 5.2, 5.2, 5.1], "the_whole_molecule": {"vibrations": "calculated", "entropy_of_adsorption_J_per_mol_K_at_250_C_and_1_bar": -73, "desorption": {"log10_prefactor_per_second_at_250_C": 12.8, "arrhenius_activation_energy_eV_at_250_C": {"r²SCAN+rVV10": 0.01, "rev-vdW-DF2": 0.01, "optB88-vdW": 0.04, "HSE06-D3(BJ)": 0.03, "ωB97M-V": 0.03}, "log10_rate_constant_per_second": {"r²SCAN+rVV10": [12.6, 12.7, 12.7, 12.7], "rev-vdW-DF2": [12.7, 12.7, 12.7, 12.7], "optB88-vdW": [12.3, 12.4, 12.4, 12.5], "HSE06-D3(BJ)": [12.4, 12.5, 12.5, 12.5], "ωB97M-V": [12.4, 12.5, 12.5, 12.5], "spread": [0.4, 0.3, 0.3, 0.2]}}, "log10_share_of_sites_taken_if_it_did_not_react": {"r²SCAN+rVV10": [-7.4, -7.4, -7.5, -7.5], "rev-vdW-DF2": [-7.4, -7.5, -7.5, -7.5], "optB88-vdW": [-7.0, -7.2, -7.3, -7.3], "HSE06-D3(BJ)": [-7.1, -7.3, -7.3, -7.4], "ωB97M-V": [-7.1, -7.3, -7.3, -7.4], "spread": [0.4, 0.3, 0.2, 0.2]}}, "reactions": [{"equation": "MoH₂(C₅H₅)* + H₂ → MoH₃(C₅H₅)* + H*, with that H on an atom that held the fragment", "note": "By r²SCAN+rVV10 at 150 °C its product mostly falls back, so its rate rests on the assumed further step, and would be higher if that is quicker.", "vibrations": "calculated", "over_its_transition_state_from_the_bound_molecule": {"log10_prefactor_per_second_at_250_C": 10.3, "arrhenius_activation_energy_eV_at_250_C": {"r²SCAN+rVV10": 1.05, "rev-vdW-DF2": 1.11, "optB88-vdW": 1.2, "HSE06-D3(BJ)": 1.03, "ωB97M-V": 1.17}, "log10_rate_constant_per_second": {"r²SCAN+rVV10": [-2.2, 0.2, 1.8, 3.0], "rev-vdW-DF2": [-3.0, -0.5, 1.3, 2.5], "optB88-vdW": [-4.0, -1.3, 0.6, 1.9], "HSE06-D3(BJ)": [-2.1, 0.3, 1.9, 3.0], "ωB97M-V": [-3.7, -1.0, 0.8, 2.1], "spread": [1.9, 1.6, 1.3, 1.1]}}, "log10_reverse_rate_constant_per_second": {"r²SCAN+rVV10": [8.0, 9.0, 9.6, 10.1], "rev-vdW-DF2": [8.7, 9.5, 10.1, 10.5], "optB88-vdW": [8.3, 9.2, 9.9, 10.3], "HSE06-D3(BJ)": [7.6, 8.7, 9.4, 9.9], "ωB97M-V": [6.4, 7.7, 8.5, 9.2], "spread": [2.3, 1.8, 1.6, 1.3]}, "log10_rate_of_first_reaching_its_product_per_site_per_second": {"r²SCAN+rVV10": [-9.5, -7.2, -5.7, -4.6], "rev-vdW-DF2": [-10.4, -7.9, -6.3, -5.1], "optB88-vdW": [-11.1, -8.5, -6.7, -5.4], "HSE06-D3(BJ)": [-9.2, -6.9, -5.4, -4.3], "ωB97M-V": [-10.8, -8.2, -6.5, -5.3], "spread": [1.9, 1.6, 1.3, 1.1]}, "log10_rate_per_site_per_second_if_it_were_the_only_reaction": {"r²SCAN+rVV10": [-17.6, -16.2, -15.3, -14.7], "rev-vdW-DF2": [-19.1, -17.5, -16.4, -15.6], "optB88-vdW": [-19.4, -17.7, -16.6, -15.8], "HSE06-D3(BJ)": [-16.8, -15.6, -14.8, -14.2], "ωB97M-V": [-17.2, -15.9, -15.1, -14.5], "spread": [2.6, 2.1, 1.8, 1.6]}}, {"equation": "MoH₂(C₅H₅)* + H₂ → MoH₃* + CpH", "note": "By r²SCAN+rVV10 at 150 °C its product mostly falls back, so its rate rests on the assumed further step, and would be higher if that is quicker.", "vibrations": "calculated", "over_its_transition_state_from_the_bound_molecule": {"log10_prefactor_per_second_at_250_C": 9.9, "arrhenius_activation_energy_eV_at_250_C": {"r²SCAN+rVV10": 1.32, "rev-vdW-DF2": 1.33, "optB88-vdW": 1.38, "HSE06-D3(BJ)": 1.49, "ωB97M-V": 1.74}, "log10_rate_constant_per_second": {"r²SCAN+rVV10": [-5.9, -2.9, -0.8, 0.6], "rev-vdW-DF2": [-6.0, -2.9, -0.9, 0.6], "optB88-vdW": [-6.5, -3.4, -1.3, 0.3], "HSE06-D3(BJ)": [-7.9, -4.5, -2.2, -0.5], "ωB97M-V": [-10.8, -6.9, -4.2, -2.3], "spread": [4.9, 4.0, 3.4, 2.9]}}, "log10_reverse_rate_constant_per_second": {"r²SCAN+rVV10": [4.8, 6.3, 7.3, 8.1], "rev-vdW-DF2": [4.8, 6.3, 7.3, 8.0], "optB88-vdW": [4.7, 6.2, 7.3, 8.0], "HSE06-D3(BJ)": [3.3, 5.0, 6.3, 7.1], "ωB97M-V": [2.6, 4.5, 5.8, 6.8], "spread": [2.2, 1.8, 1.5, 1.3]}, "desorption_of_its_by_product": {"log10_prefactor_per_second_at_250_C": 18.7, "arrhenius_activation_energy_eV_at_250_C": {"r²SCAN+rVV10": 2.41, "rev-vdW-DF2": 2.6, "optB88-vdW": 2.51, "HSE06-D3(BJ)": 2.32, "ωB97M-V": 2.25}, "log10_rate_constant_per_second": {"r²SCAN+rVV10": [-10.0, -4.5, -0.8, 1.8], "rev-vdW-DF2": [-12.3, -6.4, -2.3, 0.5], "optB88-vdW": [-11.3, -5.5, -1.7, 1.1], "HSE06-D3(BJ)": [-9.0, -3.7, -0.1, 2.5], "ωB97M-V": [-8.2, -3.0, 0.4, 2.9], "spread": [4.1, 3.4, 2.7, 2.4]}}, "log10_rate_of_first_reaching_its_product_per_site_per_second": {"r²SCAN+rVV10": [-13.2, -10.3, -8.3, -6.9], "rev-vdW-DF2": [-13.4, -10.4, -8.4, -6.9], "optB88-vdW": [-13.6, -10.6, -8.5, -7.1], "HSE06-D3(BJ)": [-15.0, -11.7, -9.5, -7.9], "ωB97M-V": [-18.0, -14.1, -11.5, -9.6], "spread": [4.8, 3.8, 3.2, 2.7]}, "log10_rate_per_site_per_second_if_it_were_the_only_reaction": {"r²SCAN+rVV10": [-18.1, -16.6, -15.6, -13.1], "rev-vdW-DF2": [-18.1, -16.7, -15.7, -14.3], "optB88-vdW": [-18.3, -16.8, -15.8, -13.9], "HSE06-D3(BJ)": [-18.2, -16.8, -15.5, -12.6], "ωB97M-V": [-20.6, -18.7, -16.8, -13.5], "spread": [2.5, 2.1, 1.3, 1.7]}}]}, "notes_on_the_results": {"doubts": ["The fragment is taken as given. By r²SCAN+rVV10 at 250 °C and 10 Pa it forms at 10^-6.3 s⁻¹ for each site."]}, "run_times": ["r²SCAN+rVV10 relaxation, with the learned potential PET-MAD choosing the steps, 16 runs (114 to 125 atoms): 73 to 461 s each on 16 vCPUs (AMD EPYC, Intel Xeon).", "r²SCAN+rVV10 single point, with a search for lower electronic states, 30 runs (114 to 125 atoms): 74 to 929 s each on 16 vCPUs (AMD EPYC, Intel Xeon).", "r²SCAN+rVV10 relaxation of a molecule in the DFT code, with the learned potential PET-MAD choosing the steps, 3 runs (2 to 11 atoms): 13 to 44 s each on 8 vCPUs (AMD EPYC, Intel Xeon).", "r²SCAN+rVV10 single point of a molecule in the DFT code, with a search for lower electronic states, 3 runs (2 to 11 atoms): 18 to 72 s each on 8 vCPUs (AMD EPYC, Intel Xeon).", "search for the step's paths with the learned potential PET-MAD and D3(BJ), 2 runs (125 atoms): 2,948 to 4,634 s each on 16 vCPUs (AMD EPYC, Intel Xeon).", "first guesses at the step's saddles with the learned potential PET-MAD and D3(BJ), 2 runs (125 atoms): 466 to 795 s each on 16 vCPUs (AMD EPYC, Intel Xeon).", "searches for saddles and their ends with a learned potential, and not DFT, 6 runs (125 atoms): 15 to 463 s each on one shared H100.", "turning groups about their bonds, with no energies, 2 runs: 2 to 3 s each on 4 vCPUs (Intel Xeon).", "checks of the proposed structures with the learned potential PET-MAD and D3(BJ), 2 runs (125 atoms): 349 to 547 s each on 8 vCPUs (AMD EPYC, Intel Xeon).", "r²SCAN+rVV10 search for saddles and their ends in the DFT code, with the learned potential PET-MAD choosing the steps, 3 runs (125 atoms): 1,054 to 2,709 s each on 32 vCPUs (AMD EPYC).", "anneals by molecular dynamics, and relaxations with a learned potential, and not DFT, 3 runs (114 to 125 atoms): 38 to 60 s each on one shared H100.", "rev-vdW-DF2 single point of a molecule in the DFT code, with a search for lower electronic states, 3 runs (2 to 11 atoms): 10 to 58 s each on 8 vCPUs (AMD EPYC, Intel Xeon).", "optB88-vdW single point of a molecule in the DFT code, with a search for lower electronic states, 3 runs (2 to 11 atoms): 10 to 56 s each on 8 vCPUs (AMD EPYC, Intel Xeon).", "HSE06-D3(BJ) single point of a molecule in the DFT code, with a search for lower electronic states, 3 runs (2 to 11 atoms): 9 to 73 s each on 8 vCPUs (AMD EPYC, Intel Xeon).", "ωB97M-V single point of a molecule in the DFT code, with a search for lower electronic states, 3 runs (2 to 11 atoms): 25 to 188 s each on 8 vCPUs (AMD EPYC, Intel Xeon).", "rev-vdW-DF2 single point, with a search for lower electronic states, 3 runs (114 to 123 atoms): 160 to 332 s each on 16 vCPUs (Intel Xeon).", "optB88-vdW single point, with a search for lower electronic states, 3 runs (114 to 123 atoms): 99 to 205 s each on 16 vCPUs (AMD EPYC, Intel Xeon).", "HSE06-D3(BJ) single point, with a search for lower electronic states, 3 runs (114 to 123 atoms): 250 to 781 s each on 16 vCPUs (AMD EPYC, Intel Xeon).", "ωB97M-V single point, with a search for lower electronic states, 3 runs (114 to 123 atoms): 1,354 to 1,947 s each on 16 vCPUs (AMD EPYC, Intel Xeon).", "rev-vdW-DF2 single points on 4 structures in the DFT code, with a search for lower electronic states, 2 runs (125 atoms): 230 to 597 s each on 16 vCPUs (AMD EPYC, Intel Xeon).", "optB88-vdW single points on 4 structures in the DFT code, with a search for lower electronic states, 2 runs (125 atoms): 496 to 804 s each on 16 vCPUs (Intel Xeon).", "HSE06-D3(BJ) single points on 4 structures in the DFT code, with a search for lower electronic states, 2 runs (125 atoms): 2,223 to 2,618 s each on 16 vCPUs (Intel Xeon).", "ωB97M-V single points on 4 structures in the DFT code, with a search for lower electronic states, 2 runs (125 atoms): 4,894 to 9,009 s each on 16 vCPUs (AMD EPYC, Intel Xeon).", "rev-vdW-DF2 single points on 5 structures in the DFT code, with a search for lower electronic states (125 atoms): 343 s on 16 vCPUs (AMD EPYC).", "optB88-vdW single points on 5 structures in the DFT code, with a search for lower electronic states (125 atoms): 792 s on 16 vCPUs (Intel Xeon).", "HSE06-D3(BJ) single points on 5 structures in the DFT code, with a search for lower electronic states (125 atoms): 2,318 s on 16 vCPUs (Intel Xeon).", "ωB97M-V single points on 5 structures in the DFT code, with a search for lower electronic states (125 atoms): 12,234 s on 16 vCPUs (Intel Xeon).", "r²SCAN+rVV10 force constants by finite differences in the DFT code, 10 runs (114 to 125 atoms): 65 to 900 s each on 16 vCPUs (AMD EPYC, Intel Xeon).", "r²SCAN+rVV10 force constants by finite differences in the DFT code, 2 runs (2 to 11 atoms): 25 to 907 s each on 8 vCPUs (AMD EPYC, Intel Xeon)."]}